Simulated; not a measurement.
{"formula": "Bi2(SO4)3", "space_group": "R-3c", "property": "Bader charges", "method": {"name": "r²SCAN, with Bader's analysis of the density", "program": "our DFT code", "known_error": "In our tests on over 100 crystals, our DFT code's and VASP's mean charges of an element differed by 0.01 e in the median, and by about 0.3 e at most, in perchlorates, where our DFT code's match a calculation with all the electrons."}, "notes": ["A Bader charge is not an oxidation state: in a salt it's usually smaller, and in an alloy it also counts how the atoms share the space.", "Our own script averages the atoms' charges, and gives any maximum of the density on a bond between two like atoms of a non-metal or metalloid to those atoms.", "The values leave out spin–orbit coupling.", "The remaining notes are on the crystal's structure and ground state.", "With spin–orbit coupling a gap in r²SCAN is usually too narrow, so it needn't be nearer the real one than the gap without."], "values": {"mean_charges_e": {"Bi": 2.26, "S": 4.11, "O": -1.4}, "mean_basin_volumes_Å3": {"Bi": 18.0, "S": 3.6, "O": 17.6}}, "structure": {"cell": {"a": 9.343, "c": 23.494}, "sites": [["Bi", "12c", 0, 0, 0.1424], ["S", "18e", 0.3, 0, 0.25], ["O", "36f", -0.0016, 0.2104, 0.1982], ["O", "36f", 0.016, 0.2001, 0.9184]], "relaxed_in": "r²SCAN", "starting_structure": "a calculated one from the Alexandria database"}, "ground_state": {"method": "r²SCAN", "program": "our DFT code", "energy_above_hull_meV_per_atom": 40, "magnetic_order": "none"}, "notes_on_the_results": {"notes": ["The basins leave out 13% of the cell, where the density is under 0.001 electrons per bohr³.", "The remaining notes are on the crystal's structure and ground state.", "The crystal lies 40 meV per atom above another structure of this formula, one from the Materials Project in space group C2/c.", "Without spin–orbit coupling, a wide gap in r²SCAN of an oxide of Bi is typically within about 10% of the measured edge of absorption."]}, "run_times": {"this_property": ["Our DFT code, r²SCAN single point with Bader charges (34 atoms, 4×4×4 k-mesh): 16 s on 16 vCPUs (AMD EPYC)."]}}